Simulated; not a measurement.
{"formula": "HfZrAu2Ga2", "space_group": "P-6m2", "property": "surface energy and work function", "of": {"face": "(1 0 -1 1)", "terminations": ["Ga, with Hf at 0.14 Å beneath it as cut", "Au, with Zr at 0.14 Å beneath it as cut"]}, "method": {"name": "r²SCAN on a slab", "program": "dft", "known_error": "In our r²SCAN tests, work functions were 0.2 eV too low on average and up to 0.7 (37 faces of 16 crystals), and five elements' mean surface energies within 21% of measurement; compounds' are untested."}, "notes": ["The surface stress is rough: in our test on one face of a metal, it went from 0.8 to 1.9 N/m with the mesh and the thickness.", "The cut breaks 8.9 Au–Ga (2.56 Å), 8.9 Hf–Ga (3.18 Å), 8.9 Zr–Au (3.19 Å), 6.0 Hf–Au (2.87 Å), 6.0 Zr–Ga (2.88 Å) and 3.0 Hf–Zr (3.40 Å) bonds per nm², for the two new faces together.", "The slab's two sides differ, so its energy and stress are their means, and any pair of numbers is in the order of the terminations.", "The slab is bare and stoichiometric. A learned potential (PET-OMat) chose its cut and starting positions, from which r²SCAN relaxed it, with its middle held. A reconstruction may have been missed, and no other thickness was tried.", "The values leave out spin–orbit coupling."], "values": {"mean_surface_energy_J_per_m2": 1.81, "work_function_eV": [4.27, 4.16], "mean_tensile_surface_stress_averaged_over_directions_N_per_m": 0.9, "outer_atoms_move_out_from_slab_middle_A": [{"Ga": 0.11}, {"Au": -0.15}]}, "structure": {"cell": {"a": 4.322, "c": 6.802}, "sites": [["Hf", "1a", 0, 0, 0], ["Zr", "1b", 0, 0, 0.5], ["Au", "2h", "1/3", "2/3", 0.2085], ["Ga", "2i", "2/3", "1/3", 0.2898]], "relaxed_in": "r²SCAN", "starting_structure": "a calculated one, made by putting other elements into a structure from the Materials Project or the Crystallography Open Database and relaxing it with the learned potential PET-OMat", "slab": {"atoms": 30, "thickness_A": 16.4, "surface_cell": {"a": 4.32, "b": 8.06, "gamma": 74.4}}}, "ground_state": {"method": "r²SCAN", "program": "dft", "energy_above_hull_meV_per_atom": 0, "magnetic_order": "none"}, "notes_on_the_results": {"notes": ["Another cut of this face gives 1.81 J/m², as the mean of its two sides."]}, "run_times": {"this_property": ["The learned potential PET-OMat, first guess at the structure, which DFT may not use (6 atoms): 9 s on 4 vCPUs (AMD EPYC).", "The learned potential PET-OMat, screening and relaxations of candidate slabs, 4 runs (at most 112 atoms): from 24 s (1 face) to 2.5 min (12 faces) on 16 vCPUs, summing to 4.7 min.", "r²SCAN relaxation in a fixed cell, 6 runs (cell with vacuum): from 9 s (12 atoms, 81 k-points, 5 steps) to 8.3 min (60 atoms, 25 k-points, 7 steps) on 16 vCPUs, summing to 17 min.", "r²SCAN single point, 4 runs: from 32 s (6 atoms, 1,690 k-points) to 3.2 min (6 atoms, 1,820 k-points) on 4 vCPUs (Intel Xeon), summing to 6.5 min.", "r²SCAN single point, 8 runs: from 41 s (12 atoms, 1,040 k-points) to 6.5 min (60 atoms, 49 k-points, cell with vacuum) on 16 vCPUs, summing to 16 min.", "Together these used 10 vCPU-hours.", "These runs were for 6 cuts of its faces together."]}}